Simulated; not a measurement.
{"film": "amorphous In–Ga–Zn oxide (In:Ga:Zn = 3:1:2)", "defect": "one added H", "method": "Plane-wave PAW DFT in VASP 6.6.1, with the potentials In_d, Ga_d_GW, Zn, O and H, at 450 eV, in a periodic amorphous cell of about 72 metal atoms, made self-consistent at the one k-point (¼, ¼, ¼). Each run begins with a rough one in PBEsol, which in a charged cell gives a BRMIX warning, as it starts from neutral atoms. Every run is a single point at a structure that r²SCAN relaxed in our DFT code, in a cell that a learned potential had quenched. A defect's structure is a minimum from a search about one site. It needn't be the lowest there, nor its charge the stable one. The cell has one defect for about 100 O, and a uniform background cancels any charge. Its O are matched to the perfect film's by the least movement, which also names any vacant site, and a distance from the defect is from the nearest of that site and its H. r²SCAN and LAK are meta-GGAs, and HSE06 is a screened hybrid. A quadrupole coupling, as NMR sees it, is C_Q = eQV_zz/h, where V_zz is the largest principal value in size of the electric field gradient at the nucleus, with the atoms at rest and no spin. η is that tensor's asymmetry, from 0 to 1, and near 1 the sign of C_Q means little. Q is 2.85783 for ²H, −25.58 for ¹⁷O, 772 for ¹¹⁵In, 107 for ⁷¹Ga and 122 for ⁶⁷Zn, in mb (Pyykkö, Mol. Phys. 116, 1328, 2018), the last good to 8%. The cores are frozen, so their polarisation is left out. The atoms described are any H, any hydroxyl's O, the nearest metal to any H on metal and, where electrons are trapped, the nearby metal or pair of metals whose spheres gain most s electrons in r²SCAN. Beside an H, those must also match the metals that hold the electrons in our DFT code. If that leaves no O or no metal, the most changed one is added, which is that within 4 Å whose 1s level the defect moves most, up or down. In, Ga and Zn count as bonded to O within 2.65, 2.35 and 2.5 Å, and to H within 2.45, 2.2 and 2.25, and H to O within 1.3.", "film's_making": "The film is modelled by 7 cubic, periodic and stoichiometric cells of 168 atoms, with no surface and no hydrogen of their own. A learned potential cooled each from a melt, at 10 K/ps from 1,900 to 700 K, at no pressure. 1 more of this film's cells was dropped for beginning to crystallise. r²SCAN relaxed the cells to zero pressure, though a cube keeps a shear stress of about 1 GPa, and aged them: it put a vacancy (neutral, and +2) or a proton at each O, or a hydride beside each metal atom, relaxed, undid that and relaxed again, and kept any form that was over 0.04 eV lower with no O–O or metal–metal bond. A wider search can still find lower ones. A sputtered or ALD film isn't made so, and its structure may differ.", "known_errors": "Against PySCF's r²SCAN with all electrons in 11 small molecules, the gradients at In, Ga and Zn were on average 10 to 12% too small with the usual potentials, and 2 to 4% with semicore ones, which free the next s and p shells. With either they were about 4% too small at O, and 3% too large at H. In four cells of amorphous InGaZnO₄, semicore potentials raised In's by 10%, Ga's by 9% and Zn's by 4%. No value here is corrected for that. In five defects' cells with the usual potentials, a cutoff of 600 eV or four k-points moved an element's in r²SCAN by under 1% on average. No larger cell was tried, and no second code has repeated a film.", "lab_check": "Against seven measured couplings of Zn, Ga and O in crystalline oxides and hydroxides, r²SCAN's median miss was 20%, which misses our bar of 15%, LAK's 20% and HSE06's 18%. r²SCAN's were 20 to 26% too small at three Ga, 43% at the one Zn, and up to 17% too large at three O. With semicore potentials, which we tried afterwards, its median miss was 18%. We found none at In or H, or in a film.", "series": "Quadrupole couplings: added H atoms in amorphous In–Ga–Zn oxide (In:Ga:Zn = 3:1:2)", "cell": {"name": "cell 2, site 145", "atoms_with_no_defect": "In36 Ga12 Zn24 O96", "side_Å": 12.87, "film's_density_g/cm³": 6.19}, "charge": "+1", "hydrogen_is": "a hydroxyl", "atoms_within_4_Å_of_the_defect_or_described_below,_by_their_numbers_in_this_cell,_xyz_in_Å": "H 168: 0.00 0.00 0.00; O 127: -0.49 0.24 0.80; O 141: 0.95 1.88 -1.09; O 89: 1.95 -1.59 0.59; In 2: -0.82 2.45 0.17; In 24: 1.04 -0.74 2.28; In 8: -1.93 -1.64 0.97; O 76: -0.72 -2.86 -0.83; In 13: 1.19 0.46 -2.85; O 159: -2.77 -1.09 -1.05; O 112: -0.28 -2.47 2.08; In 12: 2.31 2.22 0.57; O 145: -2.07 2.14 -1.59; O 81: -0.73 -0.27 -3.32; Zn 53: 3.22 -0.93 -0.79; O 111: 2.21 1.10 2.41; O 98: 2.44 -1.08 -2.50; In 5: 0.77 -3.55 0.47; O 128: 0.74 3.35 1.50; O 136: -2.64 -0.44 2.63; In 9: -2.66 0.46 -2.61; O 90: 3.70 0.93 -0.36", "nuclei": [{"nucleus": "²H of atom 168", "is": "a hydroxyl's H", "neighbours_(and_how_many_O_each_metal_has)": "nearest O at 0.972 and 2.37 Å; its O has In at 2.32 Å (6 O), In at 2.34 Å (6 O), In at 2.36 Å (6 O)", "C_Q_MHz": {"r²SCAN": 0.289, "LAK": 0.289, "HSE06": 0.291}, "η": {"r²SCAN": 0.03, "LAK": 0.03, "HSE06": 0.03}}, {"nucleus": "¹⁷O of atom 127", "is": "a hydroxyl's O", "neighbours_(and_how_many_O_each_metal_has)": "In at 2.32 Å (6 O), In at 2.34 Å (6 O), In at 2.36 Å (6 O); H at 0.972 Å", "from_the_defect_Å": 0.97, "in_the_perfect_film": "In at 2.13 Å (6 O), In at 2.15 Å (6 O), In at 2.18 Å (5 O)", "moved_from_there_Å": 0.21, "in_the_perfect_film_in_r²SCAN": {"C_Q_MHz": 5.97, "η": 0.36}, "C_Q_MHz": {"r²SCAN": -5.68, "LAK": -6.05, "HSE06": -5.6}, "η": {"r²SCAN": 0.43, "LAK": 0.37, "HSE06": 0.48}}, {"nucleus": "¹¹⁵In of atom 2", "is": "the most changed metal within 4 Å", "neighbours": "O at 2.18, 2.18, 2.23, 2.25, 2.25 and 2.32 Å; nearest metal Ga at 3.05 Å", "from_the_defect_Å": 2.59, "in_the_perfect_film": "O at 2.13, 2.20, 2.25, 2.25, 2.26 and 2.35 Å; nearest metal Ga at 3.09 Å", "moved_from_there_Å": 0.2, "in_the_perfect_film_in_r²SCAN": {"C_Q_MHz": -143, "η": 0.41}, "C_Q_MHz": {"r²SCAN": 120, "LAK": 118, "HSE06": 127}, "η": {"r²SCAN": 0.62, "LAK": 0.6, "HSE06": 0.62}}], "other_atoms_within_4_Å": {"columns": "the atom (and its neighbours), its distance from the defect in Å, C_Q in MHz in the perfect film in r²SCAN, the same here in r²SCAN, LAK and HSE06, and η here in r²SCAN", "rows": ["O 141 (In3Zn) 2.37 -2.75 -2.52 -2.38 -2.69 0.31", "O 89 (In3Zn) 2.58 1.33 -1.27 -1.12 -1.38 0.94", "In 24 (6 O) 2.61 61 182 182 191 0.59", "In 8 (6 O, was 5 O) 2.71 122 143 142 153 0.28", "O 76 (In3Ga, was In2Ga) 3.07 4.48 4.59 4.18 4.88 0.58", "In 13 (5 O) 3.12 -321 -365 -361 -390 0.40", "O 159 (In2Ga) 3.16 6.77 6.85 6.45 7.08 0.41", "O 112 (In4) 3.24 2.23 1.65 1.62 1.70 0.77", "In 12 (5 O) 3.26 -168 -174 -171 -184 0.98", "O 145 (In2Ga) 3.38 5.09 5.37 4.93 5.67 0.12", "O 81 (In3Zn) 3.41 4.10 4.07 3.78 4.29 0.37", "Zn 53 (4 O) 3.44 17.6 18.1 18.5 18.5 0.21", "O 111 (In3Zn) 3.45 0.55 0.66 0.67 0.65 0.19", "O 98 (In2Zn) 3.65 4.86 4.61 4.16 4.94 0.74", "In 5 (6 O, was 5 O) 3.66 327 321 320 337 0.47", "O 128 (In3Zn) 3.75 -1.33 -1.51 -1.42 -1.64 0.78", "O 136 (In2Zn2) 3.76 -2.65 -2.99 -2.84 -3.22 0.35", "In 9 (5 O) 3.76 -110 115 -115 -122 1.00", "O 90 (In3Zn) 3.83 -1.23 1.34 -1.29 -1.36 0.94"]}, "run_times": ["r²SCAN ground state, with core levels and field gradients, in VASP, 2 runs (168 to 169 atoms): 549 to 640 s each on 16 vCPUs (AMD EPYC).", "LAK ground state, with core levels and field gradients, in VASP (169 atoms): 1,081 s on 16 vCPUs (AMD EPYC).", "HSE06 ground state, with core levels and field gradients, in VASP (169 atoms): 3,029 s on 16 vCPUs (Intel Xeon)."]}